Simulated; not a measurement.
{"formula": "K2BeS2", "space_group": "Ibam", "property": "effective masses", "method": {"name": "r²SCAN without spin–orbit coupling or phonons, as the bare bands' conductivity masses, averaged over each edge's carriers at 300 K", "program": "The DFT code and BoltzTraP2 26.3.1", "known_error": "In our tests against HSE06 with spin–orbit coupling, r²SCAN's mean masses were 8% off for the electrons of 12 semiconductors and 13% off for the holes of nine, which were mostly too light."}, "notes": ["A carrier's mass is the harmonic mean over directions.", "The distance to the next band is the least at one k-point, among the states within 0.1 eV of the edge.", "Coordinates of k are in the reciprocal axes of the conventional cell.", "The remaining notes are on the crystal's structure and ground state.", "The gap in r²SCAN is typically 20 to 30% too narrow, by our tests."], "values": {"electron_mass_mₑ": 0.37, "electron_masses_by_direction_mₑ": {"along a": 0.33, "along b": 0.36, "along c": 0.44}, "electron_density_of_states_mass_mₑ": 0.37, "effective_density_of_conduction_states_at_300_K_per_cm3": 5.6e+18, "conduction_bottom_at": "Γ", "distance_to_the_next_conduction_band_eV": 0.75, "hole_mass_mₑ": 2.1, "hole_masses_by_direction_mₑ": {"along c": 0.96, "along b": 3.1, "along a": 12}, "hole_density_of_states_mass_mₑ": 2.8, "effective_density_of_valence_states_at_300_K_per_cm3": 1.2e+20, "valence_top_at": "zone-boundary point k = (0, 1, 0)", "distance_to_the_next_valence_band_eV": 0.26}, "structure": {"cell": {"a": 6.559, "b": 12.436, "c": 5.769}, "sites": [["K", "8j", 0.1683, 0.3538, 0], ["Be", "4a", 0, 0, 0.25], ["S", "8j", 0.1701, 0.0943, 0]], "relaxed_in": "r²SCAN", "starting_structure": "a calculated one, made by putting other elements into a structure from the Materials Project or the Crystallography Open Database and relaxing it with the learned potential PET-OMat"}, "ground_state": {"method": "r²SCAN", "program": "dft", "energy_above_hull_meV_per_atom": 0, "magnetic_order": "none"}, "run_times": {"this_property": ["r²SCAN single point with band energies, 2 runs (10 atoms, 48 k-points): 7 s (bands at 48 k-points) and 12 s (bands at 64 k-points) on 4 vCPUs (Intel Xeon).", "r²SCAN single point with band energies, 4 runs (10 atoms, 48 k-points): from 7 s (bands at 276 k-points) to 9 s (bands at 320 k-points) on 16 vCPUs (Intel Xeon), summing to 34 s.", "BoltzTraP2, band interpolation and Boltzmann transport (10 atoms, 5 bands, 598 irreducible k-points): 20 s on 4 vCPUs (AMD EPYC).", "Together these used 12 vCPU-minutes."]}}